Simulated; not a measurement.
{"formula": "Mg2ZnWN4", "space_group": "I-42m", "property": "electric field gradients and quadrupole couplings", "method": {"name": "r²SCAN", "program": "dft", "known_error": "In our tests on 74 crystals, 83 quadrupole couplings of various elements lay typically 10% from the measured ones, and within 25% four times in five, though small ones can be far off."}, "notes": ["The gradients are for atoms at rest. Vzz is the tensor's principal value of largest size. A coupling is the size of eQVzz/h, for the isotope's tabulated quadrupole moment Q (Stone, IAEA, INDC(NDS)-0833, 2021).", "Spin–orbit coupling is left out, which can move the gradients at and beside W. In our tests it moved some heavy elements' by next to nothing, and Bi's in Bi₂Se₃ by over half.", "We haven't compared a gradient at W with measurement, so the known error doesn't cover it.", "The remaining notes are on the crystal's structure and ground state.", "The gap in r²SCAN is typically 20 to 30% too narrow, by our tests."], "structure": {"cell": {"a": 4.647, "c": 9.357}, "sites": [["Mg", "4d", 0, 0.5, 0.25], ["Zn", "2a", 0, 0, 0], ["W", "2b", 0, 0, 0.5], ["N", "8i", 0.2319, 0.2319, 0.3842]], "relaxed_in": "r²SCAN", "starting_structure": "a calculated one from the Alexandria database"}, "values": {"sites": {"Mg": {"Vzz_1e21_V_per_m2": -0.58, "asymmetry": 0.0, "isotope": "25Mg", "quadrupole_coupling_size_MHz": 2.78, "highest_NQR_line_MHz": 0.834}, "Zn": {"Vzz_1e21_V_per_m2": 3.1, "asymmetry": 0.0, "isotope": "67Zn", "quadrupole_coupling_size_MHz": 9.15, "highest_NQR_line_MHz": 2.74}, "W": {"Vzz_1e21_V_per_m2": 5.54, "asymmetry": 0.0}, "N": {"Vzz_1e21_V_per_m2": 1.99, "asymmetry": 0.02, "Vzz_axis": "towards a neighbouring Zn", "isotope": "14N", "quadrupole_coupling_size_MHz": 0.982, "highest_NQR_line_MHz": 0.742}}}, "ground_state": {"method": "r²SCAN", "program": "dft", "energy_above_hull_meV_per_atom": 32, "magnetic_order": "none"}, "notes_on_the_results": {"notes": ["Among the atoms of N, Vzz lies along 4 different directions.", "By Löwdin's projections, N's p orbital along the axis of Vzz holds 1.52 electrons, and the two across it 1.55 each on average. These counts move charge from anions to cations, so they compare only between sites with like neighbours, and to about 0.03 electron. In our tests an imbalance of under 0.2 electron followed the gradient poorly."]}, "run_times": {"this_property": ["r²SCAN single point with electric field gradients (8 atoms, 400 k-points): 16 s on 4 vCPUs (AMD EPYC).", "r²SCAN single point (8 atoms, 400 k-points): 18 s on 4 vCPUs (AMD EPYC).", "Together these used 2.3 vCPU-minutes."]}}